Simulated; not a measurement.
{"formula": "YZrCu2", "space_group": "P4/mmm", "property": "a calculation that gave no result", "of": {"calculation": "magnetocrystalline anisotropy", "settings": {"functional": "r2SCAN", "self-consistent": false}}, "method": {"name": "magnetocrystalline anisotropy, for the crystal as relaxed in r²SCAN", "program": "dft"}, "caution": "The crystal's structure or ground state is in some doubt; see the notes after the results.", "structure": {"cell": {"a": 3.356, "c": 6.749}, "sites": [["Y", "1a", 0, 0, 0], ["Zr", "1b", 0, 0, 0.5], ["Cu", "2h", 0.5, 0.5, 0.2851]], "relaxed_in": "r²SCAN", "starting_structure": "a calculated one from the Alexandria database"}, "ground_state": {"method": "r²SCAN", "program": "dft", "energy_above_hull_meV_per_atom": 53, "magnetic_order": "antiferromagnetic", "kind_of_order_is_decided_in_this_method": false}, "notes_on_the_results": {"notes": ["The anisotropy is not settled, since the spins' response to spin–orbit coupling could not be solved.", "The remaining notes are on the crystal's structure and ground state.", "The magnetic order is undecided, since the lowest states are too close to rank with confidence. DFT often gives a metal weak moments that the real one lacks, so this one's may not be real."]}, "run_times": {"this_calculation": ["r²SCAN single point with force-theorem magnetic anisotropy, stopped by an error (8 atoms, 363 k-points, spin-polarised): 19 s on 16 vCPUs (AMD EPYC)."]}}